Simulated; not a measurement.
{"formula": "YAl7N8", "space_group": "Cm", "property": "Seebeck coefficient against doping and temperature", "of": {"carriers": "electrons"}, "method": {"name": "Boltzmann equation at a constant relaxation time, on r²SCAN's bands with spin–orbit coupling", "program": "The DFT code and BoltzTraP2 26.3.1"}, "notes": ["BoltzTraP2 interpolated the bands from 139 k-points that symmetry leaves distinct, and misses further points near the edges by about 1 meV.", "Each mass is that of one parabolic band with as many electrons and the same conductivity or Seebeck coefficient.", "The values without an axis are for grains of all orientations side by side. In so low a symmetry the axes are the conductivity's principal ones, which are found anew at each doping and temperature.", "While one sign of carrier conducts, the coefficient depends on how the relaxation time changes with energy, and not on its length. The second set of values has scattering in proportion to the density of states, which in doped crystals missed measurements by more, nearly always falling short, and sometimes had the wrong sign.", "The highest power factor is sought among the dopings of 10¹⁷ to 10²¹ per cm³ that give the coefficient the carriers' own sign, and leave the Fermi level within 0.5 eV of the gap.", "Doping only moves the Fermi level in the static crystal's bands, which is crude at 10²¹ per cm³. Phonon drag and polarons are left out, and whether the crystal can be so doped or so heated isn't calculated.", "The remaining notes are on the crystal's structure and ground state.", "The gap in r²SCAN is typically 20 to 30% too narrow, by our tests."], "caution": "Some of these results are doubtful; see the notes after them.", "values": {"net_doping_per_cm3": [1e+18, 1e+19, 1e+20, 1e+21], "seebeck_coefficient_microvolt_per_K": {"300 K": [-338, -156, -43, null], "600 K": [-429, -236, -83, null], "900 K": [-483, -288, -117, null]}, "seebeck_coefficient_with_scattering_by_density_of_states_microvolt_per_K": {"300 K": [-288, -116, -24, null], "600 K": [-378, -189, -50, null], "900 K": [-430, -236, -74, null]}, "seebeck_coefficient_by_axis_microvolt_per_K": {"best conducting": {"300 K": [-338, -156, -45, null], "600 K": [-430, -238, -86, null], "900 K": [-485, -290, -120, null]}, "second": {"300 K": [-338, -156, -43, null], "600 K": [-429, -237, -83, null], "900 K": [-483, -288, -118, null]}, "third": {"300 K": [-338, -155, -42, null], "600 K": [-427, -235, -80, null], "900 K": [-480, -284, -113, null]}}, "conductivity_over_relaxation_time_1e18_per_ohm_m_s": {"300 K": [0.092, 0.91, 8.2, null], "600 K": [0.089, 0.88, 8.1, null], "900 K": [0.085, 0.84, 7.8, null]}, "conductivity_over_relaxation_time_by_axis_1e18_per_ohm_m_s": {"best conducting": {"300 K": [0.096, 0.94, 8.7, null], "600 K": [0.092, 0.91, 8.6, null], "900 K": [0.089, 0.89, 8.4, null]}, "second": {"300 K": [0.092, 0.91, 8.2, null], "600 K": [0.089, 0.88, 8.1, null], "900 K": [0.085, 0.85, 7.9, null]}, "third": {"300 K": [0.089, 0.87, 7.7, null], "600 K": [0.084, 0.83, 7.5, null], "900 K": [0.08, 0.79, 7.2, null]}}, "fermi_level_above_the_conduction_band_bottom_eV": {"300 K": [-0.03, 0.04, 0.25, null], "600 K": [-0.13, 0.0, 0.23, null], "900 K": [-0.24, -0.05, 0.22, null]}, "conductivity_mass_in_electron_masses": {"300 K": [0.31, 0.31, 0.34, null], "600 K": [0.32, 0.32, 0.35, null], "900 K": [0.33, 0.33, 0.36, null]}, "seebeck_mass_in_electron_masses": {"300 K": [0.3, 0.3, 0.31, null], "600 K": [0.3, 0.3, 0.31, null], "900 K": [0.31, 0.31, 0.31, null]}, "highest_power_factor_over_relaxation_time_1e10_W_per_m_K2_s": {"300 K": 2.2, "600 K": 6.2, "900 K": 11}, "doping_at_that_power_factor_per_cm3": {"300 K": 1e+19, "600 K": 4e+19, "900 K": 7e+19}, "seebeck_coefficient_at_that_power_factor_microvolt_per_K": {"300 K": -130, "600 K": -135, "900 K": -139}, "gap_of_these_bands_eV": 3.78}, "structure": {"cell": {"a": 10.182, "b": 6.377, "c": 7.505, "beta": 132.21}, "sites": [["Y", "2a", 0, 0, 0], ["Al", "2a", 0.0957, 0, 0.6747], ["Al", "2a", 0.5066, 0, 0.017], ["Al", "2a", 0.5782, 0, 0.6701], ["Al", "4b", 0.2526, 0.2555, 0.5069], ["Al", "4b", 0.3453, 0.2474, 0.1841], ["N", "2a", 0.219, 0, 0.0078], ["N", "2a", 0.285, 0, 0.6752], ["N", "2a", 0.7011, 0, 0.0124], ["N", "2a", 0.7467, 0, 0.6391], ["N", "4b", 0.0348, 0.2706, 0.1953], ["N", "4b", 0.4445, 0.2547, 0.5126]], "relaxed_in": "r²SCAN", "starting_structure": "an ordered model of a disordered alloy, made by putting other elements into a structure from the Materials Project or the Crystallography Open Database and relaxing it with the learned potential PET-OMat"}, "ground_state": {"method": "r²SCAN", "program": "dft", "energy_above_hull_meV_per_atom": 152, "magnetic_order": "none"}, "notes_on_the_results": {"notes": ["The bands have a gap of 3.78 eV, against a gap of 3.78 eV without spin–orbit coupling.", "Within 0.3 eV of their bottom, the conduction bands have minima at Γ (one valley).", "A null Seebeck coefficient at one doping is where the Fermi level would lie over 0.5 eV beyond the gap, which wasn't calculated."], "on_the_method": {"known_error": "In our only tests with gaps over 1 eV in r²SCAN, on three oxides and TiCoSb, whose gaps reach 2.2 eV, it fell short of all 14 measured coefficients, typically by a third."}}, "run_times": {"this_property": ["r²SCAN+SOC single point with band energies, 3 runs (16 atoms, 45 k-points): from 13 s (bands at 69 k-points) to 20 s (bands at 68 k-points) on 16 vCPUs (AMD EPYC), summing to 47 s.", "BoltzTraP2, band interpolation and Boltzmann transport (16 atoms, 20 bands, 139 irreducible k-points): 12 s on 4 vCPUs (AMD EPYC).", "BoltzTraP2, band interpolation and search for valleys (16 atoms, 20 bands, 139 irreducible k-points): 4 s on 4 vCPUs (AMD EPYC).", "Together these used 14 vCPU-minutes."]}}